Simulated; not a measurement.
{"material": "amorphous SiO₂/largely crystalline HfO₂ with an oxide layer of 75% Ra and 25% Dy", "family": "dipole layers between amorphous silica and largely crystalline hafnia", "design": {"dopant": "Ra", "codopant": "Dy", "share": 25}, "added_cations_1e14_per_cm2": {"Dy": 1.81, "Ra": 5.44}, "method": "Learned potentials made this structure. NEP89 quenched the two films, and PET-MAD relaxed them, and then, with every mass set to 25 u, melted the middle of the stack at 5000 K, held it at 3200 K for 4.5 ps, cooled it to 1400 K in 9 ps and then to 100 K, and relaxed it. r²SCAN in our DFT code at 500 eV (PAW, Γ point, dipole correction) then relaxed it for up to 12 steps, towards 0.12 eV/Å. Atoms tagged 0 stayed where the potentials put them, and those tagged 2 moved as one body. The undoped stacks' and crystalline oxides' values were calculated beforehand in our DFT code, with the same PAW files. A threshold shift is the vacuum step of a blank, which is the same stack with a layer of HfO₂, less this stack's. The learned potential is poor for open 4f shells, so it melted Y in place of Dy, and only the DFT relaxation tells the two apart. There Dy is trivalent, with its 4f electrons held in the core, so their levels are left out of the gap.", "check_against_measurements": "This method missed its check: for six elements, differences between mean shifts were 0.32 V off, where 0.25 was allowed and predicting no change gives 0.44. That supports a large change's direction, and not its size. The other quantities are unchecked. Measured with Dy alone, in other stacks: about −0.25 V from a 1 nm cap, of which an unknown share reached the interface (Van Elshocht et al., Journal of Vacuum Science and Technology B 27, 209, 2009). No measured shift was compared for Ra.", "limits": "There is no silicon channel, gate metal or fixed charge, and the layer was put at the interface by hand. The potentials have no explicit long-range electrostatics. PET-MAD's energies favour large dipoles more than r²SCAN's do, so it probably exaggerates differences between layers. The slab's free faces can set its gap. The melt's height is fixed by an assumed volume for each oxide, which the added thickness mostly repeats.", "note": "This is one small glass. Its step scatters from glass to glass by 0.6 to 1.2 V, depending on the layer, so only the mean of many is a prediction. A state's shares are as our DFT code divides it among the atoms, and another division would give other shares.", "caution": "Some of these results are doubtful; see the notes after them.", "zero_of_the_shifts": "The blank only adds HfO₂ to HfO₂, which should shift nothing, yet its vacuum step lies 0.26 ± 0.05 V from that of the stack with no layer, for an unknown cause. So the zero of these shifts is unsure by about that much, and those from the blank were mostly more negative than the measured ones.", "threshold_shift_of_all_cells_V": {"mean": -1.025, "standard_error": 0.08, "cells": 124, "mean_from_the_stack_with_no_layer": -0.768}, "left_out_of_the_mean_because": "the gap was under 0.2 eV", "r2SCAN": {"vacuum_step_hafnia_less_silica_eV": -0.694, "slab_gap_eV": 0.013, "highest_filled_state_shares": {"O": 0.95, "Si": 0.0, "Hf": 0.04, "Ra": 0.01, "Dy": 0.0}, "lowest_empty_state_shares": {"O": 0.92, "Si": 0.01, "Hf": 0.01, "Ra": 0.05, "Dy": 0.0}, "threshold_shift_V": -0.831, "largest_force_left_eV_per_angstrom": 0.109, "dopants": {"Dy": {"effective_coordination_number": 4.32, "oxygen_bond_angstrom": 2.209, "share_of_its_oxygens_on_Si": 0.33, "share_of_its_oxygens_on_Hf": 0.67}, "Ra": {"effective_coordination_number": 6.33, "oxygen_bond_angstrom": 2.788, "share_of_its_oxygens_on_Si": 0.47, "share_of_its_oxygens_on_Hf": 0.7}}, "Si_O_Si_bridges": 41, "oxygens_on_one_Si": 12, "O_O_bonds": 0}, "structure_from_the_learned_potentials": {"cell_angstrom": [10.5, 10.5, 30.0], "elements": "O Si Si O O O Si O O O O Si O Si Si O Si Si O O O Si Si O O O O O O O O O Si O O O Si Si O O O Si O O O O Si O Si O Si O O O O Si O O Si Si O O Si Si O O Si O Si O O O Hf O O Hf O O Hf O O O Hf Hf Hf O O Hf O O Hf O O Hf O O O Hf O O O O O O Hf Hf O O O O O O O O O O O Hf Hf O O O O O O Hf Hf O O Hf O O Hf Hf Hf O O O O Hf O Hf Hf Hf O Ra Dy Ra O O O O Ra Ra Ra Dy O O Ra O O", "tags": "11011110011110101111101110110111100101000000001100000110011111001001000012212211222112212211122211111112211121121222122111212212221122222111122111111111111111111", "positions_angstrom": [[1.506, 2.38, 9.461], [1.576, 8.056, 9.542], [0.545, 3.571, 8.943], [2.753, 1.018, 11.529], [10.346, 3.981, 10.417], [6.263, 7.893, 11.397], [3.009, 4.297, 12.562], [4.433, 6.752, 5.356], [5.133, 9.379, 5.852], [8.109, 7.92, 14.667], [4.868, 5.482, 9.595], [9.876, 3.543, 12.014], [7.885, 3.034, 17.268], [8.955, 9.348, 6.993], [6.414, 9.45, 11.104], [5.259, 4.156, 5.412], [10.054, 7.708, 10.503], [0.478, 6.043, 12.944], [10.339, 7.274, 12.048], [3.902, 1.726, 9.306], [0.208, 2.483, 12.889], [8.358, 6.497, 8.246], [2.345, 9.983, 12.022], [8.297, 3.002, 11.913], [3.272, 3.517, 11.145], [4.256, 7.725, 7.793], [8.95, 6.749, 9.75], [5.712, 2.567, 16.243], [6.817, 6.023, 8.17], [4.996, 7.68, 14.787], [4.987, 10.075, 10.513], [7.334, 9.735, 9.75], [5.197, 0.807, 9.494], [9.848, 2.943, 7.969], [9.446, 10.3, 8.207], [9.769, 4.926, 12.904], [4.066, 5.213, 5.79], [2.804, 2.163, 10.392], [5.896, 3.523, 7.822], [5.955, 1.586, 5.897], [10.474, 4.151, 5.679], [6.244, 3.152, 6.276], [1.408, 8.662, 8.03], [2.59, 8.597, 5.789], [10.284, 9.016, 6.067], [8.441, 7.936, 7.566], [7.645, 2.574, 10.487], [8.764, 1.441, 10.048], [6.064, 0.06, 6.51], [7.864, 3.404, 6.09], [1.165, 8.214, 6.496], [2.559, 4.74, 5.342], [1.379, 4.453, 7.846], [6.892, 10.289, 12.391], [9.615, 9.327, 10.686], [1.242, 4.994, 6.294], [0.971, 6.608, 6.325], [2.611, 6.763, 9.492], [6.502, 3.913, 16.879], [8.81, 10.363, 9.686], [6.245, 1.791, 10.305], [7.282, 4.04, 9.827], [9.262, 3.897, 6.754], [3.867, 6.323, 8.583], [3.579, 9.235, 12.744], [5.434, 0.229, 8.01], [4.122, 8.143, 6.195], [2.082, 9.173, 10.599], [6.134, 4.733, 8.884], [9.126, 5.378, 7.396], [7.634, 10.082, 6.353], [3.843, 5.244, 7.389], [7.005, 1.147, 17.345], [5.538, 7.635, 22.841], [5.536, 10.358, 22.647], [2.147, 10.381, 20.434], [9.037, 7.635, 22.839], [7.289, 5.149, 24.602], [1.401, 1.894, 14.64], [5.623, 4.233, 18.231], [9.04, 10.358, 22.648], [0.287, 2.708, 24.652], [9.037, 3.856, 24.229], [9.071, 4.843, 20.58], [6.598, 8.36, 15.719], [3.786, 5.149, 24.602], [9.035, 2.384, 22.839], [3.611, 7.568, 19.27], [3.786, 7.957, 24.654], [7.287, 2.707, 24.658], [8.83, 10.386, 20.443], [0.33, 3.817, 20.184], [6.755, 10.371, 15.829], [9.039, 9.105, 24.231], [0.288, 7.957, 24.654], [0.288, 10.4, 24.605], [4.087, 9.282, 20.14], [2.075, 4.908, 20.572], [3.619, 6.353, 21.02], [3.341, 8.15, 17.378], [9.1, 6.024, 18.899], [7.3, 1.102, 21.061], [6.946, 9.222, 20.25], [0.286, 5.15, 24.602], [2.038, 3.855, 24.229], [7.474, 7.527, 19.375], [2.03, 6.009, 18.85], [7.333, 7.803, 17.43], [7.287, 10.398, 24.605], [7.373, 3.878, 20.295], [8.528, 0.581, 18.554], [9.039, 5.109, 22.645], [5.507, 6.706, 19.238], [2.038, 10.358, 22.648], [5.538, 5.109, 22.646], [5.538, 2.384, 22.842], [0.207, 0.65, 15.749], [5.538, 3.856, 24.229], [7.287, 6.52, 23.129], [1.215, 10.268, 13.115], [6.736, 5.171, 15.965], [0.304, 6.266, 21.02], [2.038, 2.384, 22.84], [1.941, 0.48, 18.521], [3.787, 2.708, 24.655], [3.787, 1.269, 23.13], [5.607, 4.875, 20.238], [7.288, 7.957, 24.656], [2.036, 5.109, 22.646], [2.038, 9.105, 24.23], [0.396, 7.977, 17.232], [1.727, 8.498, 19.906], [0.286, 6.519, 23.128], [5.538, 9.106, 24.231], [0.286, 1.269, 23.129], [2.037, 7.636, 22.838], [3.787, 10.399, 24.606], [9.332, 8.54, 19.795], [2.916, 0.811, 15.488], [0.311, 7.323, 19.084], [1.345, 3.246, 16.074], [7.286, 1.27, 23.131], [3.787, 6.52, 23.128], [5.52, 0.168, 20.508], [0.885, 6.552, 14.398], [9.24, 10.028, 13.622], [4.686, 7.388, 12.68], [10.36, 2.37, 17.986], [1.727, 5.282, 12.237], [2.876, 3.171, 13.72], [5.563, 0.914, 18.626], [3.724, 1.124, 21.004], [3.54, 2.494, 17.773], [9.246, 6.018, 15.942], [3.195, 5.992, 15.766], [1.763, 9.714, 16.7], [0.237, 0.662, 20.842], [7.403, 6.304, 21.015], [4.944, 1.155, 13.739], [3.775, 3.903, 20.175], [4.154, 5.325, 13.028]]}, "structure_after_r2SCAN": {"cell_angstrom": [10.5, 10.5, 30.0], "elements": "O Si Si O O O Si O O O O Si O Si Si O Si Si O O O Si Si O O O O O O O O O Si O O O Si Si O O O Si O O O O Si O Si O Si O O O O Si O O Si Si O O Si Si O O Si O Si O O O Hf O O Hf O O Hf O O O Hf Hf Hf O O Hf O O Hf O O Hf O O O Hf O O O O O O Hf Hf O O O O O O O O O O O Hf Hf O O O O O O Hf Hf O O Hf O O Hf Hf Hf O O O O Hf O Hf Hf Hf O Ra Dy Ra O O O O Ra Ra Ra Dy O O Ra O O", "tags": "11011110011110101111101110110111100101000000001100000110011111001001000012212211222112212211122211111112211121121222122111212212221122222111122111111111111111111", "positions_angstrom": [[1.407, 2.305, 9.447], [1.553, 8.038, 9.513], [0.545, 3.571, 8.943], [2.705, 1.016, 11.515], [10.353, 4.088, 10.354], [6.07, 7.808, 11.242], [2.998, 4.267, 12.477], [4.433, 6.752, 5.356], [5.133, 9.379, 5.852], [7.91, 7.648, 14.42], [4.86, 5.482, 9.599], [9.855, 3.559, 11.879], [7.43, 2.824, 17.146], [8.955, 9.348, 6.993], [6.314, 9.359, 11.006], [5.259, 4.156, 5.412], [10.036, 7.694, 10.487], [0.533, 6.06, 12.93], [10.355, 7.264, 12.021], [3.832, 1.702, 9.259], [0.196, 2.379, 12.539], [8.358, 6.497, 8.246], [2.308, 9.967, 11.946], [8.268, 3.072, 11.862], [3.154, 3.51, 11.041], [4.256, 7.725, 7.793], [8.944, 6.73, 9.752], [5.307, 2.357, 16.011], [6.817, 6.023, 8.17], [4.793, 7.514, 14.407], [4.926, 10.084, 10.471], [7.289, 9.678, 9.699], [5.152, 0.827, 9.469], [9.848, 2.943, 7.969], [9.446, 10.3, 8.207], [9.888, 4.872, 12.866], [4.066, 5.213, 5.79], [2.728, 2.128, 10.339], [5.896, 3.523, 7.822], [5.955, 1.586, 5.897], [10.474, 4.151, 5.679], [6.244, 3.152, 6.276], [1.408, 8.662, 8.03], [2.59, 8.597, 5.789], [10.284, 9.016, 6.067], [8.441, 7.936, 7.566], [7.591, 2.573, 10.473], [8.678, 1.417, 10.033], [6.064, 0.06, 6.51], [7.864, 3.404, 6.09], [1.165, 8.214, 6.496], [2.559, 4.74, 5.342], [1.379, 4.453, 7.846], [6.828, 10.153, 12.306], [9.575, 9.3, 10.65], [1.242, 4.994, 6.294], [0.971, 6.608, 6.325], [2.619, 6.769, 9.515], [6.076, 3.668, 16.708], [8.756, 10.34, 9.665], [6.167, 1.815, 10.322], [7.277, 4.039, 9.809], [9.262, 3.897, 6.754], [3.867, 6.323, 8.583], [3.52, 9.215, 12.654], [5.434, 0.229, 8.01], [4.122, 8.143, 6.195], [2.038, 9.184, 10.536], [6.134, 4.733, 8.884], [9.126, 5.378, 7.396], [7.634, 10.082, 6.353], [3.843, 5.244, 7.389], [6.517, 0.914, 17.069], [4.875, 7.406, 22.493], [4.874, 10.129, 22.3], [1.524, 10.147, 20.094], [8.374, 7.405, 22.492], [6.626, 4.92, 24.254], [1.238, 1.702, 14.238], [5.086, 4.043, 17.962], [8.377, 10.129, 22.3], [-0.376, 2.479, 24.304], [8.375, 3.627, 23.881], [8.447, 4.645, 20.229], [6.352, 8.25, 15.314], [3.124, 4.92, 24.255], [8.373, 2.155, 22.492], [2.963, 7.35, 18.984], [3.124, 7.728, 24.306], [6.624, 2.478, 24.31], [8.194, 10.142, 20.129], [-0.326, 3.6, 19.857], [6.528, 10.258, 15.447], [8.376, 8.876, 23.883], [-0.375, 7.728, 24.306], [-0.374, 10.17, 24.257], [3.439, 9.034, 19.883], [1.396, 4.69, 20.228], [3.024, 6.086, 20.693], [2.885, 7.925, 17.092], [8.463, 5.834, 18.551], [6.647, 0.886, 20.709], [6.309, 8.981, 19.934], [-0.376, 4.92, 24.255], [1.375, 3.626, 23.881], [6.835, 7.302, 19.02], [1.385, 5.836, 18.549], [6.682, 7.666, 17.106], [6.624, 10.169, 24.257], [6.677, 3.7, 20.108], [8.0, 0.308, 18.247], [8.376, 4.88, 22.297], [4.858, 6.484, 18.908], [1.376, 10.128, 22.3], [4.875, 4.88, 22.298], [4.875, 2.155, 22.494], [-0.067, 0.529, 15.362], [4.875, 3.626, 23.881], [6.624, 6.291, 22.781], [1.118, 10.21, 12.999], [6.289, 4.923, 15.768], [-0.374, 6.037, 20.681], [1.375, 2.154, 22.492], [1.435, 0.142, 18.153], [3.125, 2.479, 24.307], [3.124, 1.04, 22.783], [4.892, 4.706, 19.977], [6.625, 7.728, 24.308], [1.374, 4.88, 22.298], [1.375, 8.876, 23.882], [-0.166, 7.94, 16.973], [1.093, 8.252, 19.655], [-0.376, 6.29, 22.78], [4.876, 8.876, 23.883], [-0.377, 1.04, 22.782], [1.374, 7.406, 22.49], [3.125, 10.17, 24.258], [8.678, 8.3, 19.504], [2.658, 0.626, 15.197], [-0.326, 7.164, 18.749], [0.845, 2.982, 15.71], [6.624, 1.04, 22.783], [3.124, 6.291, 22.78], [4.882, -0.078, 20.161], [0.862, 6.539, 14.397], [9.099, 9.729, 13.499], [4.387, 7.209, 12.35], [9.91, 1.989, 17.741], [1.862, 5.457, 12.188], [2.688, 3.176, 13.632], [5.016, 0.564, 18.253], [3.09, 0.91, 20.636], [3.051, 2.219, 17.526], [8.973, 5.638, 15.634], [3.39, 5.67, 15.642], [1.438, 9.392, 16.335], [-0.396, 0.448, 20.476], [6.741, 6.078, 20.671], [4.892, 1.147, 13.552], [3.098, 3.695, 19.827], [4.29, 5.1, 12.896]]}, "notes_on_the_results": {"known_limit": "Where our DFT code holds a lanthanide's 4f shell in the core, it uses pslibrary's PAW files with an added f projector. That projector was set by agreement with VASP, so a repeat in VASP isn't wholly independent. "}, "run_times": ["melt and quench of 2 cells with the learned potential PET-MAD, 64 runs (161 atoms): 2,037 to 5,938 s each on 4 vCPUs (AMD EPYC, Intel Xeon).", "r²SCAN relaxation in our DFT code, 127 runs (161 atoms): 320 to 2,757 s each on 16 vCPUs (AMD EPYC, Intel Xeon).", "HSE06 single point in our DFT code, 4 runs (161 atoms): 553 to 1,303 s each on 16 vCPUs (AMD EPYC, Intel Xeon)."]}